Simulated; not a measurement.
{"title": "On ZnF₂(110), one Zn atom takes 1 hfac in exchange for the surface's halide", "sort": "ligand exchange", "process": "A model of a step in thermal atomic layer etching. Materials and reagents are varied systematically, so this pair needn't be a known or workable etch.", "surface": "ZnF₂(110). The reacting atom is one of the top Zn atoms, chosen for its low coordination. It starts with 5 F as neighbours, of which no F is terminal.", "notation": "Each energy is that of its equation's right side less the left, so it's negative where energy is released. What isn't in square brackets is a gas. hfac is hexafluoroacetylacetonate.", "series": [{"series": "On fluorides and fluorinated surfaces, a metal atom takes 1 hfac in exchange for the surface's halide", "what_changes": "the surface", "here": "ZnF₂(110)"}, {"series": "On surfaces of ZnF₂, a metal atom takes 1 hfac in exchange for the surface's halide", "what_changes": "the face or the site", "here": "ZnF₂(110)"}, {"series": "On the (110) face of a rutile difluoride, a metal atom takes 1 hfac in exchange for the surface's halide", "what_changes": "the compound", "here": "ZnF₂"}, {"series": "On ZnF₂(110), one Zn atom takes 1 of an anionic ligand in exchange for the surface's halide", "what_changes": "the ligand", "here": "hfac"}, {"series": "On ZnF₂(110), one Zn atom takes one hfac after another", "what_changes": "their number", "here": 1}], "method": {"slab": "The slab was cut from the crystal, at r²SCAN+rVV10's lattice, as a stoichiometric and nonpolar one whose ending the learned potential PET-MAD chose. Both its sides were relaxed in r²SCAN+rVV10 before its lowest atoms were held. For this record DFT relaxed all but the 40 held atoms of the slab's 144 (Zn₄₈F₉₆), in a periodic cell of 13.24 by 14.13 Å at 62° (1.65 nm²) that is 30 Å high.", "dft": "Plane-wave PAW DFT in our DFT code, with a cutoff of 570 eV (around which the plane waves fade out), the Γ point alone, Gaussian smearing of 0.02 eV and a dipole correction. Each gas is one molecule in a box, at the same cutoff. Structures were converged on r²SCAN+rVV10's own forces, to 0.03 eV/Å unless a doubt says otherwise, by our optimiser, in which a learned potential only chooses the next point. Each energy is then a single point with a search for lower electronic states, magnetic ones included. The values in HSE06-D3(BJ), rev-vdW-DF2, RPBE and ωB97M-V are such single points on r²SCAN+rVV10's structures, and not those methods' own minima or saddles. RPBE has no dispersion term, so can put a state that dispersion binds, as it does a large adsorbed molecule, far too high. The values on a finer k-mesh are single points on the same structures.", "search": "Each changed surface was searched with the potential PET-MAD-S 1.6, learned from r²SCAN without spin, with D3(BJ) added, in 144 to 624 relaxations from random starts, short hot dynamics, ligands placed anew and hops of anions. Only forms in which every ligand is whole and bonded to the reacting atom, and no other metal atom has moved by over 1.6 Å, were counted. Those counts include a deeper search, from new starts and with more moves of anions, for the surface without its Zn atom and 2 F. The vacancy was also searched without the limit on moves. Molecules' shapes and spins were searched with the learned potential OrbMol-v2. DFT relaxed the lowest one or few of each, and its own lowest is given. A lower form may exist.", "crystal": "The bulk crystal is ZnF₂ in the space group P4_2/mnm, relaxed in r²SCAN+rVV10, with a 5×5×7 mesh of k-points."}, "known_errors": ["This sort missed our check against the temperatures at which chlorosilanes and TiCl₄ begin to etch fluoride powders, which tests only an order. Over 17 cases, the energy of an atom's whole removal from one flat face in r²SCAN+rVV10 put 28 of 38 like pairs (74%) in the measured order, where the mark was 75% and chance gives 50%. Those cases rest on seven slabs, and no other ligand or sort of surface was tested.", "A search with twice the effort and another seed led DFT to a form of one of the changed surfaces over 0.1 eV lower in 11 of 46 repeated cases (by up to 1.33 eV). Those repeats were made without any deeper search. On halides, slabs with 1.5 to 2.1 times the atoms changed 12 cases' energies by 0.076 eV on average (2.1% of their mean size), and by at most 0.22. VASP, on the same structures and where it found the same total moments, changed 26 cases' energies by 0.035 eV on average (1.3% of their mean size), and by at most 0.18. A finer k-mesh changed 24 cases' energies by 0.007 eV on average (0.2% of their mean size), and by at most 0.08.", "With two or more ligands on the atom, one search alone can miss a far lower form. ", "Molecules and crystals passed our check of the changes between like cases, against measured or tabulated enthalpies, which include the vibrations that these energies lack. r²SCAN+rVV10's mean errors, with their shares of the enthalpies' mean size, were 0.17 eV (5%) for 19 sublimations of halides, 0.10 eV (9%) for 13 gaseous dimers and adducts, 0.31 eV (33%) for 9 gas reactions that each exchange two to four F for Cl (half of it from InF₃ alone) and 0.33 eV (35%) for 4 reactions that form gaseous acetylacetonates. In the first two groups its values mostly lie above the enthalpies. On r²SCAN+rVV10's structures the four shares were 4, 8, 50 and 52% in HSE06-D3(BJ); 11, 10, 39 and 46% in rev-vdW-DF2; 43, 42, 41 and 53% in RPBE; 4, 5, 35 and 24% in ωB97M-V.", "Energies are electronic ones, extrapolated to no smearing, with no zero-point, thermal or entropy terms and no spin–orbit coupling. They hold for this slab and coverage, and the slab's size wasn't varied for this case.", "These are differences between minima. No barrier was calculated, nor any decomposition of the ligands, and each gas is the one written molecule, though some would condense or form larger ones."], "values": [{"quantity": "energy to take up the last ligand from its acid", "definition": "[the starting surface] + Hhfac → [the surface with 1 hfac on its Zn atom and 1 F fewer] + HF", "eV": {"r²SCAN+rVV10": -0.64, "HSE06-D3(BJ)": -0.39, "rev-vdW-DF2": -0.26, "RPBE": 0.85, "ωB97M-V": -0.58, "r²SCAN+rVV10 on a finer k-mesh": -0.64}, "agreement": "The 4 methods with dispersion agree on the sign, and span 0.38 eV, or 59% of r²SCAN+rVV10's value. RPBE, without dispersion, has the opposite sign to r²SCAN+rVV10."}, {"quantity": "energy for the atom to leave with its ligands", "definition": "[the surface with 1 hfac on its Zn atom and 1 F fewer] → [the surface without its Zn atom and 2 F] + ZnF(hfac)", "eV": {"r²SCAN+rVV10": 4.15, "HSE06-D3(BJ)": 3.45, "rev-vdW-DF2": 3.0, "RPBE": 0.73, "ωB97M-V": 3.9, "r²SCAN+rVV10 on a finer k-mesh": 4.15}, "agreement": "The 4 methods with dispersion agree on the sign, and span 1.15 eV, or 28% of r²SCAN+rVV10's value. RPBE, without dispersion, has the same sign as r²SCAN+rVV10."}, {"quantity": "energy for the atom to leave as its plain halide", "definition": "[the starting surface] → [the surface without its Zn atom and 2 F] + ZnF₂", "eV": {"r²SCAN+rVV10": 4.03, "HSE06-D3(BJ)": 3.59, "rev-vdW-DF2": 3.09, "RPBE": 1.83, "ωB97M-V": 3.85, "r²SCAN+rVV10 on a finer k-mesh": 4.03}, "agreement": "The 4 methods with dispersion agree on the sign, and span 0.94 eV, or 23% of r²SCAN+rVV10's value. RPBE, without dispersion, has the same sign as r²SCAN+rVV10."}, {"quantity": "energy of the whole removal from this site", "definition": "[the starting surface] + Hhfac → [the surface without its Zn atom and 2 F] + ZnF(hfac) + HF", "eV": {"r²SCAN+rVV10": 3.51, "HSE06-D3(BJ)": 3.06, "rev-vdW-DF2": 2.74, "RPBE": 1.59, "ωB97M-V": 3.32, "r²SCAN+rVV10 on a finer k-mesh": 3.51}, "agreement": "The 4 methods with dispersion agree on the sign, and span 0.77 eV, or 22% of r²SCAN+rVV10's value. RPBE, without dispersion, has the same sign as r²SCAN+rVV10."}, {"quantity": "energy of the vacancy's healing", "definition": "[the surface without its Zn atom and 2 F] → [the surface without its Zn atom and 2 F, with its other metal atoms free to change sites]", "eV": {"HSE06-D3(BJ)": -0.65, "rev-vdW-DF2": -0.64, "RPBE": -0.57, "ωB97M-V": -0.68}}, {"quantity": "energy of the whole removal from the bulk crystal", "definition": "[one Zn atom's share of the bulk crystal] + Hhfac → ZnF(hfac) + HF", "eV": {"r²SCAN+rVV10": 2.33, "HSE06-D3(BJ)": 2.05, "rev-vdW-DF2": 1.81, "RPBE": 1.03, "ωB97M-V": 2.19}, "agreement": "The 4 methods with dispersion agree on the sign, and span 0.52 eV, or 22% of r²SCAN+rVV10's value. RPBE, without dispersion, has the same sign as r²SCAN+rVV10."}], "notes": ["The energies of leaving and removal are to the vacancy at the atom's own site. Adding the energy of healing gives them once its neighbours have moved."], "states": {"about": "All of these are r²SCAN+rVV10's, unless a key names another method. An atom's number is its place in the cell, and a bonded neighbour is any atom within about 1.3 times the sum of the covalent radii. A slab's gap and edges are those of the whole thin slab at its k-points, surface states and underside included, so they aren't the material's own. Where a molecule has no bound empty level, its LUMO is a state of its box. The dipole is the whole cell's, and is positive where its positive end is on top. Numbers differ from state to state. Positions are those of the reacting atom, its ligands and their bonded neighbours, or of the atoms around a vacancy, with the vacuum along +z.", "each": [{"state": "the starting surface", "formula": "Zn₄₈F₉₆", "bonded_neighbours_Å": {"Zn43": "F87 1.96, F100 2.00, F120 2.00, F97 2.00, F123 2.00"}, "bonds_that_tie_it_to_the_surface_Å": {"Zn43": [1.96, 2.0, 2.0, 2.0, 2.0]}, "bader_charges_e": {"Zn43": 1.52}, "gap_eV": {"r²SCAN+rVV10": 3.79, "HSE06-D3(BJ)": 5.55}, "band_edges_from_the_vacuum_eV": {"r²SCAN+rVV10": {"highest_filled": -8.34, "lowest_empty": -4.55}, "HSE06-D3(BJ)": {"highest_filled": -9.63, "lowest_empty": -4.08}}, "dipole_e_Å": -0.05, "positions_Å": "Zn43 9.98 6.24 13.81; F87 9.83 6.24 11.85; F97 11.22 4.68 13.87; F100 11.22 7.80 13.88; F120 8.77 4.68 14.12; F123 8.77 7.80 14.12"}, {"state": "the surface with 1 hfac on its Zn atom and 1 F fewer", "formula": "Zn₄₈C₅HO₂F₁₀₁", "other_starts_relaxed_by_dft_lie_higher_by_eV": [0.26, 0.46, 0.53], "bonded_neighbours_Å": {"Zn43": "O156 1.98, F87 2.01, F100 2.03, F97 2.04, F123 2.07, F120 2.08"}, "bonds_that_tie_it_to_the_surface_Å": {"Zn43": [2.01, 2.03, 2.04, 2.07, 2.08]}, "ligands'_bonds_to_metal_atoms_Å": ["hfac: O144–Zn36 2.12, O144–Zn38 2.07, O156–Zn43 1.98"], "rise_from_its_starting_place_Å": 0.12, "bader_charges_e": {"Zn43": 1.54, "O144": -1.25, "O156": -1.2, "sum over the ligands": -0.76}, "gap_eV": {"r²SCAN+rVV10": 3.12, "HSE06-D3(BJ)": 4.03}, "band_edges_from_the_vacuum_eV": {"r²SCAN+rVV10": {"highest_filled": -7.44, "lowest_empty": -4.32}, "HSE06-D3(BJ)": {"highest_filled": -7.99, "lowest_empty": -3.97}}, "dipole_e_Å": 0.38, "positions_Å": "Zn36 6.66 4.63 13.79; Zn38 6.66 7.87 13.91; Zn43 9.93 6.24 13.93; F87 9.88 6.25 11.91; F97 11.20 4.65 13.86; F100 11.19 7.84 13.92; F120 8.67 4.60 13.80; F123 8.68 7.89 13.87; O144 6.71 6.24 15.18; C145 6.66 5.96 16.42; C146 5.29 6.23 17.07; F147 5.16 5.69 18.28; F148 5.09 7.54 17.15; F149 4.29 5.73 16.29; C150 7.68 5.41 17.18; C151 9.00 5.34 16.69; C152 9.92 4.21 17.21; F153 9.92 3.23 16.23; F154 9.48 3.63 18.32; F155 11.16 4.60 17.37; O156 9.53 6.10 15.86; H157 7.44 4.96 18.13"}, {"state": "Hhfac", "formula": "C₅H₂O₂F₆", "bonded_neighbours_Å": {"H1": "O14 1.01"}, "bader_charges_e": {"H1": 0.65, "O14": -1.16}}, {"state": "HF", "formula": "HF", "bonded_neighbours_Å": {"H1": "F2 0.92"}, "bader_charges_e": {"H1": 0.72, "F2": -0.72}}, {"state": "the surface without its Zn atom and 2 F", "formula": "Zn₄₇F₉₄", "other_starts_relaxed_by_dft_lie_higher_by_eV": [0.1, 0.11], "bonded_neighbours_Å": {"F86": "Zn15 1.92, Zn17 1.93", "F96": "Zn42 1.90, Zn22 1.92", "F99": "Zn24 1.90, Zn43 1.91", "F119": "Zn42 1.91, Zn36 1.92", "Zn43": "F128 1.88, F99 1.91, F90 1.99, F124 2.08, F102 2.10", "Zn36": "F131 1.91, F119 1.92, F121 1.96, F118 2.06, F120 2.14", "Zn38": "F128 1.93, F132 1.93, F131 1.95, F123 2.15, F122 2.17, F121 2.22", "Zn22": "F127 1.92, F96 1.92, F97 1.97, F94 2.00, F95 2.18"}, "gap_eV": {"r²SCAN+rVV10": 3.79, "HSE06-D3(BJ)": 5.56}, "dipole_e_Å": 0.13, "positions_Å": "Zn22 13.20 4.50 13.74; Zn36 6.74 4.86 13.82; Zn38 6.72 7.88 14.09; Zn43 10.00 9.27 13.84; F86 9.79 6.23 11.87; F96 11.29 4.52 13.95; F99 11.41 7.98 13.91; F119 8.34 4.06 14.52"}, {"state": "ZnF(hfac)", "formula": "ZnC₅HO₂F₇", "bonded_neighbours_Å": {"Zn1": "F2 1.74, O15 1.92, O3 1.92"}, "bader_charges_e": {"Zn1": 1.39, "F2": -0.71, "O3": -1.19, "O15": -1.19}, "homo_lumo_gap_eV": {"r²SCAN+rVV10": 3.46, "HSE06-D3(BJ)": 4.43}, "positions_Å": "Zn1 9.95 7.59 11.33; F2 10.49 6.78 12.77; O3 10.42 7.37 9.48; C4 9.91 8.07 8.55; C5 10.46 7.70 7.16; F6 10.28 6.40 6.93; F7 11.77 7.96 7.12; F8 9.86 8.39 6.18; C9 8.95 9.08 8.66; C10 8.42 9.47 9.89; C11 7.38 10.60 9.92; F12 7.11 11.09 8.71; F13 7.82 11.60 10.69; F14 6.24 10.14 10.45; O15 8.69 9.01 11.03; H16 8.62 9.58 7.77"}, {"state": "ZnF₂", "formula": "ZnF₂", "bonded_neighbours_Å": {"Zn1": "F3 1.71, F2 1.71"}, "bader_charges_e": {"Zn1": 1.36, "F3": -0.68}}, {"state": "the surface without its Zn atom and 2 F, with its other metal atoms free to change sites", "formula": "Zn₄₇F₉₄", "other_starts_relaxed_by_dft_lie_higher_by_eV": [0.11], "bonded_neighbours_Å": {"Zn38": "F122 1.93, F86 1.97, F96 2.01, F120 2.03, F131 2.03", "F86": "Zn38 1.97, Zn15 2.03, Zn17 2.03", "F96": "Zn42 1.98, Zn38 2.01, Zn22 2.12", "F120": "Zn24 2.03, Zn43 2.03, Zn38 2.03", "Zn43": "F122 1.93, F90 1.97, F101 2.01, F120 2.03, F123 2.03", "Zn42": "F82 1.96, F96 1.98, F115 2.00, F93 2.01, F131 2.02", "Zn24": "F128 1.94, F127 1.94, F120 2.03, F98 2.03, F99 2.14, F97 2.14", "Zn36": "F119 1.88, F130 1.91, F117 2.01, F118 2.07, F131 2.07"}, "gap_eV": {"r²SCAN+rVV10": 3.79, "HSE06-D3(BJ)": 5.55}, "dipole_e_Å": 0.3}]}, "run_times": ["r²SCAN+rVV10 relaxation in our DFT code, with the learned potential PET-MAD choosing the steps, 10 runs (141 to 157 atoms): 34 to 123 s each on 16 vCPUs (AMD EPYC).", "r²SCAN+rVV10 single point in our DFT code, with a search for lower electronic states, 14 runs (141 to 157 atoms): 64 to 335 s each on 16 vCPUs (AMD EPYC).", "search for low forms with the learned potential PET-MAD and D3(BJ), 4 runs (141 to 157 atoms): 1,638 to 4,785 s each on 16 vCPUs (AMD EPYC, Intel Xeon).", "search for low forms with the learned potential PET-MAD and D3(BJ), 2 runs (141 to 144 atoms): 1,988 to 2,667 s each on 32 vCPUs (AMD EPYC, Intel Xeon).", "rev-vdW-DF2 single point in our DFT code, with a search for lower electronic states, 4 runs (141 to 157 atoms): 45 to 65 s each on 16 vCPUs (AMD EPYC).", "RPBE single point in our DFT code, with a search for lower electronic states, 4 runs (141 to 157 atoms): 33 to 49 s each on 16 vCPUs (AMD EPYC).", "HSE06-D3(BJ) single point in our DFT code, with a search for lower electronic states, 3 runs (141 to 157 atoms): 16 to 20 s each on one H200.", "ωB97M-V single point in our DFT code, with a search for lower electronic states, 3 runs (141 to 157 atoms): 42 to 62 s each on one H200.", "search for a molecule's low forms with the learned potential OrbMol-v2, 4 runs (2 to 16 atoms): 10 to 82 s each on 8 vCPUs (AMD EPYC).", "r²SCAN+rVV10 relaxation of a molecule in our DFT code, with the learned potential OrbMol-v2 choosing the steps, 4 runs (2 to 16 atoms): 12 to 58 s each on 16 vCPUs (AMD EPYC).", "r²SCAN+rVV10 single point of a molecule in our DFT code, with a search for lower electronic states, 4 runs (15 to 16 atoms): 26 to 61 s each on 16 vCPUs (AMD EPYC).", "rev-vdW-DF2 single point of a molecule in our DFT code, with a search for lower electronic states, 2 runs (15 to 16 atoms): 20 to 46 s each on 16 vCPUs (AMD EPYC).", "RPBE single point of a molecule in our DFT code, with a search for lower electronic states, 2 runs (15 to 16 atoms): 13 to 30 s each on 16 vCPUs (AMD EPYC).", "HSE06-D3(BJ) single point of a molecule in our DFT code, with a search for lower electronic states, 2 runs (15 to 16 atoms): 17 to 19 s each on one H200.", "ωB97M-V single point of a molecule in our DFT code, with a search for lower electronic states, 2 runs (15 to 16 atoms): 22 to 27 s each on one H200.", "r²SCAN+rVV10 single point of a molecule in our DFT code, with a search for lower electronic states, 4 runs (2 to 3 atoms): 27 to 35 s each on 8 vCPUs (AMD EPYC).", "rev-vdW-DF2 single point of a molecule in our DFT code, with a search for lower electronic states, 2 runs (2 to 3 atoms): 16 to 18 s each on 8 vCPUs (AMD EPYC).", "RPBE single point of a molecule in our DFT code, with a search for lower electronic states, 2 runs (2 to 3 atoms): 9 to 10 s each on 8 vCPUs (AMD EPYC).", "HSE06-D3(BJ) single point of a molecule in our DFT code, with a search for lower electronic states, 2 runs (2 to 3 atoms): 19 to 22 s each on 8 vCPUs (AMD EPYC).", "ωB97M-V single point of a molecule in our DFT code, with a search for lower electronic states, 2 runs (2 to 3 atoms): 60 to 66 s each on 8 vCPUs (AMD EPYC).", "ωB97M-V single point in our DFT code, with a search for lower electronic states (141 atoms): 42 s on one H100.", "HSE06-D3(BJ) single point in our DFT code, with a search for lower electronic states (141 atoms): 18 s on one H100.", "r²SCAN+rVV10 single point of the bulk crystal in our DFT code, with a search for lower electronic states (6 atoms): 3 s on 16 vCPUs (AMD EPYC).", "rev-vdW-DF2 single point of the bulk crystal in our DFT code, with a search for lower electronic states (6 atoms): 4 s on 16 vCPUs (AMD EPYC).", "RPBE single point of the bulk crystal in our DFT code, with a search for lower electronic states (6 atoms): 3 s on 16 vCPUs (AMD EPYC).", "HSE06-D3(BJ) single point of the bulk crystal in our DFT code, with a search for lower electronic states (6 atoms): 47 s on 16 vCPUs (AMD EPYC).", "ωB97M-V single point of the bulk crystal in our DFT code, with a search for lower electronic states (6 atoms): 15 s on one H200."]}